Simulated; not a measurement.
{"formula": "Y6CO5", "space_group": "C2/m", "property": "optical response and colour of a metal", "method": {"name": "r²SCAN", "program": "dft", "known_error": "In our tests on 21 metals, its reflectance near 633 nm missed the measured one by 4 percentage points in the median, but by 19 to 28 in copper, TiN and AuAl₂, and in an earlier test by 38 in VN."}, "notes": ["The spectrum is that of independent particles, without local fields or spin–orbit coupling. The free electrons' damping isn't calculated, but taken as 0.1 eV. The transitions between bands are smeared by 0.1 eV, and their lifetimes, which would smooth peaks and dips, are left out.", "A reflectance is a flat surface's at normal incidence, and the colour is that of its mirror reflection in daylight. They and ε are means over polarisations. The film is free-standing and has that mean ε, and the sunlight is AM1.5G. The sphere is far smaller than the wavelength, and a value for a range is a mean over photon energy. The dip is the lowest clear local minimum from 390 to 750 nm, and its place is only rough.", "The lowest plasmon is taken as the first energy at which ε₁ rises through zero with an ε₂ under 2, or under 5 if that zero is sharp. The strongest peak of energy loss can lie far higher."], "caution": "Some of these results are doubtful; see the notes after them.", "structure": {"cell": {"a": 5.931, "b": 10.283, "c": 5.945, "beta": 109.42}, "sites": [["Y", "4i", 0.2473, 0, 0.7542], ["Y", "8j", 0.2464, 0.1643, 0.2463], ["C", "2a", 0, 0, 0], ["O", "2d", 0, 0.5, 0.5], ["O", "4g", 0, 0.333, 0], ["O", "4h", 0, 0.1641, 0.5]], "relaxed_in": "r²SCAN", "starting_structure": "a calculated one from the Alexandria database"}, "values": {"unscreened_plasma_energy_of_free_electrons_eV": 5.48, "least_unscreened_plasma_energy_over_polarisations_eV": 5.33, "polarisation_of_plasmon_and_onset": "none, as they are those of the mean ε", "lowest_plasmon_eV": 2.8, "interband_onset_eV": null, "width_of_clear_window_above_plasmon_eV": 0.09, "reflectance_percent": {"450 nm": 27, "550 nm": 80, "633 nm": 88, "650 nm": 89}, "permittivity_at_633_nm": {"ε1": -6.9, "ε2": 1.3}, "dip_in_reflectance": {"wavelength_nm": 420, "reflectance_percent": 7}, "interband_ε2": {"0.5 eV": 64, "0.75 eV": 15, "1 eV": 5.9, "1.25 eV": 3.0, "1.5 eV": 1.7, "2 eV": 0.89, "3 eV": 1.5, "5 eV": 2.0}, "plasmonic_quality_−ε1/ε2_at_633_nm": 5.3, "colour_CIELAB": {"L*": 91, "a*": -9, "b*": 47, "C*": 48}, "sunlight_absorbed_by_an_opaque_piece_percent": 22, "daylight_through_a_10_nm_film_percent": 82, "width_of_hyperbolic_range_eV": 0.0, "absorption_of_a_small_sphere_in_water_um2_per_um3": {"400 to 700 nm": 64, "700 to 1350 nm": 2.3}, "mean_interband_ε2_from_800_to_2500_nm": 12}, "ground_state": {"method": "r²SCAN", "program": "dft", "energy_above_hull_meV_per_atom": 83, "magnetic_order": "none"}, "notes_on_the_results": {"notes": ["The free electrons' plasma energy is 5.48 eV (5.7 at 9° from a, 5.4 along b and 5.3 nearly perpendicular to the ab plane). With the transitions between bands, the lowest plasmon lies at 2.80 eV, where the mean ε₁ rises through zero and ε₂, with the free electrons' part, is 0.96.", "Up to 8 eV, the mean ε₂ of the transitions between bands has local peaks of 2.4 at 3.6 eV and 2.2 at 5.3 eV. It is already over 1 at 0.3 eV, the lowest energy that is looked at, so no onset is given. But it falls under 1 higher up. Counting only energies below 5 eV, it stays there longest from 1.84 eV, and that stretch ends at 2.89 eV. It stays under 1 from the plasmon up to 2.89 eV, which is a clear window of 0.09 eV, less than the transitions are smeared by.", "Between 0.5 and 5 eV, a small sphere of it in water absorbs with its most prominent peak at 2.29 eV, where its cross-section for each volume is 231 μm² per μm³ and ε is −3.5 + 0.97i for the polarisation that absorbs most. The sphere's plasmon needs ε₁ near −3.5 and a small ε₂."]}, "run_times": {"this_property": ["r²SCAN single point with independent-particle optics (12 atoms, 360 k-points, 180-point k-mesh for the optics, 136 bands, k·p interpolation between the k-points): 36 s on 16 vCPUs (AMD EPYC)."]}}